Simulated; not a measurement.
{"molecule": "Pd(acac)2", "what": "How bis(acetylacetonato)palladium ionises, takes up an electron and breaks into ions, in the gas", "formula": "C10H14O4Pd", "ligands": {"acac": "acetylacetonato"}, "about": "Each species is calculated as one molecule in vacuum, in its lowest form found. Molecules are chosen to fill series, and some have never been made.", "series": ["The ions of M(acac)2, in the gas", "The ions of Pd(acac)X, in the gas", "The ions of PdX2, in the gas", "The ions of PdH₂₋ₙ(acac)ₙ, in the gas", "The ions of PdF₂₋ₙ(acac)ₙ, in the gas", "The ions of Pd(OH)₂₋ₙ(acac)ₙ, in the gas", "Ions by the loss of acac from M(acac)2, in the gas", "Ions by the loss of X from Pd(acac)X, in the gas", "Ions by the loss of acac from Pd(acac)X, in the gas", "Ions by the loss of X from PdX2, in the gas"], "method": {"program": "PySCF 2.15.1, with density fitting. Our own code converges most of its orbitals, by direct minimisation, moves the atoms, and does some of its sums in a faster order.", "structures": "Relaxed in ωB97X-D3(BJ) and def2-TZVP (def2-SVP on C and H past 12 atoms), with core potentials beyond Kr, and with diffuse s and p functions for an anion. Differences of its forces gave the harmonic vibrations. Hirshfeld's charges and spins rest on spherical, spin-restricted Hartree–Fock atoms in their ground configurations, with fractional fillings.", "search": "A neutral's shapes, conformers and spins were searched with the learned potential OrbMol-v2, and then with DFT. Each ion was relaxed in its likely spins, first in def2-SVP, from the neutral's structure, from forms that the potential proposed and, with up to 8 atoms, from stretched and bent ones. It's the lowest form that any start reached, even if its bonds changed. Other isomers weren't searched for, and may lie lower.", "energies": "Differences of single points on those structures, with all electrons and scalar relativity (X2C), in x2c-TZVPPall with diffuse s, p and d functions (on H, x2c-TZVPall with a diffuse s). Each electronic state is the lowest found in ωB97X-D3(BJ), and the other methods start from it. Open shells are unrestricted, and so is a singlet where that was found to lower it. The main method is ωB97M-V, whose VV10 term is added after convergence, and B2GP-PLYP is a double hybrid. Each species has the spin that is lowest in ωB97M-V, unless all three other functionals put another lower. PBE0, and r²SCAN more so, tend to spread a hole or an extra electron too widely, which makes such ions too stable. An anion counts only if it holds its electron, in ωB97M-V and at its own structure, since the energy of one that doesn't depends on the basis.", "shared_terms": "Every method's value includes the same spin–orbit shift, from two-component X2C with Boettger's screening, in a split-valence basis, with 30% exact and 70% non-collinear Slater exchange, whose spin part is scaled where a transition metal's spin would otherwise change. In tests that scaling itself lowered a state by up to 0.14 eV (2% of an ionisation energy), and which states had it isn't recorded. The shift can also miss much of a degenerate level's lowering, which matters most in small radicals of heavy metals. Adiabatic values and thresholds are for 0 K, with the same unscaled zero-point energies. Vertical ones have none. An affinity is positive where the anion lies below the neutral.", "neutrals_whose_search_was_refined_in_PBE0-D3(BJ)_in_dft": ["Pd(acac)2", "Pd(acac)", "acac"]}, "checks_against_measurements": ["On 24 measured vertical ionisation energies of transition metals' compounds (d⁰ and d¹⁰ halides and oxides, metallocenes and two carbonyls), ωB97M-V is off by a mean of 0.22 eV (2.3%), which passes the limit of 5% that was set beforehand, as do its trends. It had no case like this one, so this counts as unchecked.", "On 23 measured adiabatic ionisation energies of transition metals' compounds (small oxides, carbonyls, Cp compounds and three monofluorides), ωB97M-V is off by a mean of 0.22 eV (2.9%), which passes the limit of 5% that was set beforehand, as do its trends. It had no case like this one, so this counts as unchecked.", "On 36 measured adiabatic electron affinities of transition metals' compounds (mostly oxides and carbonyls, with only two halides), ωB97M-V is off by a mean of 0.20 eV (9.8%), which passes the limit of 12% that was set beforehand, as do its trends. It had no case like this one, so this counts as unchecked.", "On 14 measured vertical detachment energies (two thirds of them of metal halides' closed-shell anions), ωB97M-V is off by a mean of 0.13 eV (2.7%), but that is too few to judge. It gave no value for 1 more. Its mean signed error is -2.0%, and its largest is 0.22 eV. Its differences between related molecules are 17% off, and 5 of the 5 that are clearly not zero have the right sign. The other methods' mean errors are PBE0-D3(BJ) 11.1% on 14, r²SCAN-D4 15.0% on 14, B2GP-PLYP-D3(BJ) 5.4% on 14, CCSD(T) 1.2% on 14.", "On 16 measured thresholds of dissociative ionisation (of halomethanes, three hydrides and three carbonyls), ωB97M-V is off by a mean of 0.25 eV (2.1%), which passes the limit of 3% that was set beforehand, as do its trends. It had no case like this one, so this counts as unchecked.", "Vertical affinities and the other thresholds have no check of their own."], "check_of_the_search": "120 of these molecules, of up to 25 atoms, were drawn at random and calculated again from other starts, with twice the search. Of 63 main-group ones, 59 kept their ionisation energies and adiabatic affinity within 0.05 eV (about 0.5% of an ionisation energy), and in 1 a value changed by over 0.2 eV or only one search found the ion. Of 57 with a transition metal, 54 kept their ionisation energies and adiabatic affinity within 0.05 eV (about 0.5% of an ionisation energy), and in none a value changed by over 0.2 eV or only one search found the ion.", "check_in_a_second_code": "Psi4 1.11 repeated ωB97M-V's single points for 56 small molecules drawn at random, from its own first guess and with no search for the electronic state. Of 99 adiabatic ionisation energies and affinities, 88 agree within 0.02 eV (about 0.2% of an ionisation energy, or 1% of an affinity), and 9 differ by over 0.1 eV. In 8 of those Psi4's total energies are the higher, as they would be if it stopped in a higher state. The median difference is 0.3 meV. ", "doubts": ["Some of these results are doubtful; see the notes after them."], "ionisation": {"vertical_ionisation_energy": {"eV": {"ωB97M-V": 8.12, "PBE0-D3(BJ)": 7.65, "r²SCAN-D4": 7.33, "B2GP-PLYP-D3(BJ)": 8.19}, "agreement": "They agree on its sign, and span 0.86 eV (11% of ωB97M-V's).", "of_which_eV": {"spin–orbit": -0.01}}, "adiabatic_ionisation_energy": {"eV": {"ωB97M-V": 7.83, "PBE0-D3(BJ)": 7.64, "r²SCAN-D4": 7.4, "B2GP-PLYP-D3(BJ)": 7.88}, "agreement": "They agree on its sign, and span 0.48 eV (6% of ωB97M-V's).", "of_which_eV": {"zero-point": -0.05, "spin–orbit": 0.0}}, "the_ion's_relaxation_from_the_neutral's_structure_in_ωB97M-V_eV": -0.24, "the_orbital_that_is_emptied_in_ωB97M-V": {"percent_on": {"C 2p": 41, "O 2p": 38, "Pd 4d": 17}, "rms_radius_Å": 2.3, "without_that_electron_it_is_a": "doublet"}}, "attachment": {"adiabatic_electron_affinity": {"eV": {"ωB97M-V": 1.17, "PBE0-D3(BJ)": 0.97, "r²SCAN-D4": 0.78, "B2GP-PLYP-D3(BJ)": 1.06}, "agreement": "They agree on its sign, and span 0.39 eV (33% of ωB97M-V's).", "of_which_eV": {"zero-point": 0.14, "spin–orbit": -0.01}}, "anion's_vertical_detachment_energy": {"eV": {"ωB97M-V": 2.34, "PBE0-D3(BJ)": 2.14, "r²SCAN-D4": 1.86, "B2GP-PLYP-D3(BJ)": 2.39}, "agreement": "They agree on its sign, and span 0.53 eV (23% of ωB97M-V's).", "of_which_eV": {"spin–orbit": -0.02}}, "the_extra_electron's_orbital_in_the_relaxed_anion_in_ωB97M-V": {"percent_on": {"Pd 4d": 63, "O 2p": 27, "C 2p": 4}, "rms_radius_Å": 1.7, "without_that_electron_it_is_a": "singlet"}, "notes": ["At the neutral's structure, Pd(acac)2⁻ isn't bound in these calculations, so no vertical affinity is given."]}, "breaking": {"a_threshold_is": "The least energy that an electron has to bring, for two parts at rest in their lowest forms. An ion can appear later than that, since no barrier or rate of breaking is calculated, and attachment happens only at the molecule's resonances, which aren't calculated either. A negative threshold means that the step gives out energy. To break a bond into neutrals or an ion pair, an electron usually has to excite the molecule first, which can take several eV more than the energy given. Only the breaks that are listed were calculated, and another, such as one within a ligand or the loss of H2 or HX, may need less.", "breaks": [{"parts": [{"species": "Pd(acac)", "name": "(acetylacetonato)palladium", "spins": {"Pd(acac)": "doublet", "Pd(acac)⁺": "singlet", "Pd(acac)⁻": "singlet"}, "in_ωB97M-V_eV": {"adiabatic ionisation energy": 7.66, "adiabatic electron affinity": 0.83}}, {"species": "acac", "name": "the neutral radical of the acetylacetonato ligand", "spins": {"acac": "doublet", "acac⁺": "singlet", "acac⁻": "singlet"}, "in_ωB97M-V_eV": {"adiabatic ionisation energy, to acac⁺ (rearranged)": 8.28, "adiabatic electron affinity": 2.71}, "notes": ["acac⁺ has 1 new O–C contact at a bonding distance (1.54 Å).", "In the search's def2-SVP, the lowest form with the neutral's bonds is a triplet 1.3 eV higher, which may not be a minimum."]}], "thresholds": [{"bond dissociation energy at 0 K": "Pd(acac)2 → Pd(acac) + acac", "eV": {"ωB97M-V": 3.32, "PBE0-D3(BJ)": 3.44, "r²SCAN-D4": 3.8, "B2GP-PLYP-D3(BJ)": 3.6}, "agreement": "They agree on its sign, and span 0.48 eV (14% of ωB97M-V's).", "of_which_eV": {"zero-point": -0.17, "spin–orbit": 0.0}}, {"dissociative ionisation": "e⁻ + Pd(acac)2 → Pd(acac)⁺ + acac + 2 e⁻", "eV": {"ωB97M-V": 10.97, "PBE0-D3(BJ)": 10.91, "r²SCAN-D4": 11.03, "B2GP-PLYP-D3(BJ)": 11.12}, "agreement": "They agree on its sign, and span 0.21 eV (2% of ωB97M-V's).", "of_which_eV": {"zero-point": -0.15, "spin–orbit": -0.01}, "dissociation_energy_of_Pd(acac)2⁺_into_these_in_ωB97M-V_eV": 3.14}, {"dissociative ionisation": "e⁻ + Pd(acac)2 → Pd(acac) + acac⁺ (rearranged) + 2 e⁻", "eV": {"ωB97M-V": 11.6, "PBE0-D3(BJ)": 11.81, "r²SCAN-D4": 12.22, "B2GP-PLYP-D3(BJ)": 11.92}, "agreement": "They agree on its sign, and span 0.62 eV (5% of ωB97M-V's).", "of_which_eV": {"zero-point": -0.14, "spin–orbit": 0.0}, "dissociation_energy_of_Pd(acac)2⁺_into_these_in_ωB97M-V_eV": 3.77}, {"dissociative attachment": "e⁻ + Pd(acac)2 → Pd(acac)⁻ + acac", "eV": {"ωB97M-V": 2.49, "PBE0-D3(BJ)": 2.75, "r²SCAN-D4": 3.19, "B2GP-PLYP-D3(BJ)": 2.67}, "agreement": "They agree on its sign, and span 0.70 eV (28% of ωB97M-V's).", "of_which_eV": {"zero-point": -0.23, "spin–orbit": 0.02}, "dissociation_energy_of_Pd(acac)2⁻_into_these_in_ωB97M-V_eV": 3.66}, {"dissociative attachment": "e⁻ + Pd(acac)2 → Pd(acac) + acac⁻", "eV": {"ωB97M-V": 0.6, "PBE0-D3(BJ)": 0.75, "r²SCAN-D4": 1.09, "B2GP-PLYP-D3(BJ)": 0.79}, "agreement": "They agree on its sign, and span 0.49 eV (82% of ωB97M-V's).", "of_which_eV": {"zero-point": -0.16, "spin–orbit": 0.0}, "dissociation_energy_of_Pd(acac)2⁻_into_these_in_ωB97M-V_eV": 1.77}, {"ion pair": "e⁻ + Pd(acac)2 → Pd(acac)⁺ + acac⁻ + e⁻", "eV": {"ωB97M-V": 8.26, "PBE0-D3(BJ)": 8.22, "r²SCAN-D4": 8.32, "B2GP-PLYP-D3(BJ)": 8.31}, "agreement": "They agree on its sign, and span 0.10 eV (1% of ωB97M-V's).", "of_which_eV": {"zero-point": -0.14, "spin–orbit": -0.01}}]}], "notes": ["In ωB97M-V the lowest dissociative ionisation here is e⁻ + Pd(acac)2 → Pd(acac)⁺ + acac + 2 e⁻, at 10.97 eV. It's the lowest in the other methods too.", "In ωB97M-V the lowest dissociative attachment here is e⁻ + Pd(acac)2 → Pd(acac) + acac⁻, at 0.60 eV. It's the lowest in the other methods too."]}, "structures": [{"species": "Pd(acac)2", "spin": "singlet", "in_ωB97X-D3(BJ)": {"parts": [{"part": "Pd", "count": 1, "Hirshfeld_charge_e": 0.66}, {"part": "acac", "count": 2, "distances_Å": {"Pd–O": [1.983, 1.983]}, "Hirshfeld_charge_e": -0.33}], "angles_degrees": {"O–Pd–O": [86, 94, 180]}, "zero_point_energy_eV": 6.225, "atoms_Å": "Pd 0.000 0.000 0.000; C 3.084 0.950 2.774; C 2.415 0.394 1.540; O 1.162 0.604 1.489; C 3.187 -0.285 0.581; C 2.695 -0.851 -0.608; C 3.648 -1.552 -1.548; O 1.487 -0.844 -1.004; H 4.164 0.752 2.792; H 2.909 2.036 2.817; H 2.614 0.508 3.666; H 4.255 -0.380 0.776; H 4.682 -1.547 -1.177; H 3.608 -1.058 -2.531; H 3.312 -2.590 -1.689; C -3.650 1.546 1.551; C -2.696 0.848 0.610; O -1.488 0.839 1.007; C -3.187 0.284 -0.581; C -2.414 -0.391 -1.542; C -3.083 -0.945 -2.778; O -1.161 -0.598 -1.492; H -3.607 1.052 2.533; H -3.315 2.585 1.693; H -4.683 1.540 1.181; H -4.255 0.379 -0.775; H -4.163 -0.750 -2.793; H -2.904 -2.030 -2.825; H -2.616 -0.497 -3.668"}}, {"species": "Pd(acac)2⁺", "spin": "doublet", "⟨S²⟩_in_ωB97M-V": 0.77, "spins_relaxed": ["doublet", "quartet"], "starts_relaxed": {"by the learned potential": 28, "by DFT": 3}, "in_ωB97X-D3(BJ)": {"parts": [{"part": "Pd", "count": 1, "Hirshfeld_charge_e": 0.7, "Hirshfeld_spin": 0.05}, {"part": "acac", "count": 1, "distances_Å": {"Pd–O": [2.03, 2.03]}, "Hirshfeld_charge_e": 0.41, "Hirshfeld_spin": 0.93}, {"part": "acac", "count": 1, "distances_Å": {"Pd–O": [1.934, 1.934]}, "Hirshfeld_charge_e": -0.11, "Hirshfeld_spin": 0.01}], "angles_degrees": {"O–Pd–O": [87, 90, 95, 178]}, "zero_point_energy_eV": 6.172, "atoms_Å": "Pd 0.000 0.000 0.000; C 3.232 1.014 -2.722; C 2.479 0.394 -1.586; O 1.277 0.667 -1.430; C 3.205 -0.512 -0.698; C 2.668 -1.217 0.465; C 3.596 -2.104 1.236; O 1.486 -1.107 0.830; H 3.659 0.226 -3.363; H 4.073 1.610 -2.330; H 2.565 1.655 -3.311; H 4.261 -0.682 -0.928; H 3.991 -2.893 0.576; H 4.456 -1.520 1.602; H 3.066 -2.558 2.082; C -3.439 2.068 -1.267; C -2.575 1.163 -0.436; O -1.362 1.082 -0.847; C -3.106 0.496 0.676; C -2.395 -0.368 1.517; C -3.074 -1.027 2.685; O -1.154 -0.677 1.396; H -4.467 2.121 -0.888; H -3.448 1.702 -2.305; H -2.998 3.076 -1.278; H -4.158 0.664 0.904; H -4.131 -0.745 2.760; H -2.989 -2.119 2.580; H -2.550 -0.744 3.611"}}, {"species": "Pd(acac)2⁻", "spin": "doublet", "⟨S²⟩_in_ωB97M-V": 0.75, "spins_relaxed": ["doublet", "quartet"], "starts_relaxed": {"by the learned potential": 24, "by DFT": 3}, "in_ωB97X-D3(BJ)": {"parts": [{"part": "Pd", "count": 1, "Hirshfeld_charge_e": 0.48, "Hirshfeld_spin": 0.82}, {"part": "acac", "count": 2, "distances_Å": {"Pd–O": [2.216, 2.216]}, "Hirshfeld_charge_e": -0.74, "Hirshfeld_spin": 0.09}], "angles_degrees": {"O–Pd–O": [86, 94, 180]}, "zero_point_energy_eV": 6.086, "atoms_Å": "Pd 0.000 0.000 0.000; C 3.396 0.922 2.821; C 2.650 0.387 1.600; O 1.418 0.614 1.589; C 3.415 -0.300 0.621; C 2.936 -0.877 -0.583; C 3.961 -1.567 -1.483; O 1.759 -0.893 -1.010; H 4.475 0.707 2.799; H 3.243 2.012 2.881; H 2.955 0.480 3.728; H 4.486 -0.394 0.816; H 4.983 -1.539 -1.077; H 3.948 -1.081 -2.472; H 3.655 -2.615 -1.629; C -3.961 1.566 1.484; C -2.936 0.877 0.583; O -1.759 0.892 1.011; C -3.415 0.300 -0.621; C -2.650 -0.387 -1.599; C -3.397 -0.924 -2.820; O -1.418 -0.614 -1.589; H -3.949 1.078 2.472; H -3.655 2.614 1.632; H -4.983 1.538 1.077; H -4.486 0.394 -0.816; H -4.475 -0.708 -2.798; H -3.245 -2.014 -2.878; H -2.955 -0.483 -3.728"}}], "notes_on_the_results": {"doubts": ["In r²SCAN-D4 the adiabatic ionisation energy is above the vertical one, by up to 0.12 eV in electronic energy, which a method's own lowest structures and states couldn't give. These are single points on ωB97X-D3(BJ)'s, so at least one of the two values is poor there."]}, "run_times": ["ωB97X-D3(BJ) relaxations of a neutral species, with its vibrations, and its single points in four functionals and with spin–orbit coupling, and its ions at that structure, its Hartree–Fock orbitals and its dipole in small fields, in PySCF (29 atoms): 3,165 s on 16 vCPUs (AMD EPYC).", "search over the ions' shapes, conformers and spins, with the learned potential OrbMol-v2, 3 runs (14 to 29 atoms): 64 to 151 s each on 4 vCPUs (AMD EPYC).", "ωB97X-D3(BJ) relaxations of a cation, with its vibrations, and its single points in four functionals and with spin–orbit coupling, in PySCF (29 atoms): 6,340 s on 16 vCPUs (AMD EPYC).", "ωB97X-D3(BJ) relaxations of an anion, with its vibrations, and its single points in four functionals and with spin–orbit coupling, in PySCF (29 atoms): 4,320 s on 16 vCPUs (AMD EPYC).", "ωB97X-D3(BJ) relaxations of a neutral species, with its vibrations, and its single points in four functionals and with spin–orbit coupling, and its ions at that structure, its Hartree–Fock orbitals and its dipole in small fields, in PySCF, 2 runs (14 to 15 atoms): 653 to 1,768 s each on 8 vCPUs (AMD EPYC).", "ωB97X-D3(BJ) relaxations of a cation, with its vibrations, and its single points in four functionals and with spin–orbit coupling, in PySCF, 2 runs (14 to 15 atoms): 431 to 1,062 s each on 8 vCPUs (AMD EPYC).", "ωB97X-D3(BJ) relaxations of an anion, with its vibrations, and its single points in four functionals and with spin–orbit coupling, in PySCF, 2 runs (14 to 15 atoms): 517 to 973 s each on 8 vCPUs (Intel Xeon)."]}